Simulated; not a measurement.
{"formula": "Sr2GdCu2RuO8", "space_group": "P4/mmm", "property": "Mössbauer parameters", "of": {"nucleus": "99Ru"}, "method": {"name": "r²SCAN", "program": "dft", "known_error": "In our tests its isomer shifts missed 11 measured ones by 0.06 mm/s on average, of a range of 1.9."}, "notes": ["The parameters are for atoms at rest. Velocities are for the γ ray of 89.4 keV. They are calculated without the U, on the structure and in the magnetic order that r²SCAN+U gave. The coupling is eQVzz, for the excited level's tabulated quadrupole moment Q of +231 mb (Stone, IAEA, INDC(NDS)-0833, 2021).", "The hyperfine field rests on the calculated magnetic order, leaves out its orbital and dipolar parts, which can be as large, and isn't given as a value. In our tests on two oxides, with parallel spins, it was 0.9 and 2.9 times the measured one.", "The isomer shift is against Ru metal, from the density at the nucleus by a straight line that is fitted to the measured shifts of 11 sites. Four of those are complex ions, which we calculated in salts of our own choice. We haven't compared this nucleus's calculated couplings with measured ones.", "Spin–orbit coupling is left out, which can move the gradients at and beside Gd. In our tests it moved some heavy elements' by next to nothing, and Bi's in Bi₂Se₃ by over half.", "The gradients are those of the magnetic state, whose order, uneven filling of the orbitals or slight distortion can give a site a gradient or an asymmetry that the structure's symmetry forbids.", "The gradient at Ru depends on how its open d shell is filled, which spin–orbit coupling, left out here, can change. In our tests on four salts of Fe with nearly degenerate d orbitals, the splittings were mostly 1.6 to 3 times too large.", "The remaining notes are on the crystal's structure and ground state.", "A real form can lie above another if it is made at high pressure or temperature. DFT can also misrank two forms, as r²SCAN puts rutile above anatase, and hcp Co above bcc.", "r²SCAN+U can choose the wrong magnetic order, or give one to a crystal that really has none.", "Where Cu is beyond divalent, the gap and the moments can be false: r²SCAN with a U gave both to LaCuO₃, whose films are paramagnetic metals (Wang et al., arXiv:2504.07369, 2025)."], "caution": "Some of these results are doubtful; see the notes after them.", "values": {"sites": {"Ru": {"isomer_shift_mm_per_s": 0.02, "quadrupole_coupling_mm_per_s": -0.99, "Vzz_1e21_V_per_m2": -12.8, "asymmetry": 0, "Vzz_axis": "along c (towards a neighbouring O)", "contact_hyperfine_field_T": null}}}, "structure": {"cell": {"a": 3.853, "c": 11.535}, "sites": [["Sr", "2g", 0, 0, 0.3062], ["Gd", "1a", 0, 0, 0], ["Cu", "2h", 0.5, 0.5, 0.1417], ["Ru", "1d", 0.5, 0.5, 0.5], ["O", "2e", 0, 0.5, 0.5], ["O", "2h", 0.5, 0.5, 0.3325], ["O", "4i", 0, 0.5, 0.1281]], "relaxed_in": "r²SCAN+U (U = 3 eV on Cu)", "starting_structure": "a calculated one from the Materials Project"}, "ground_state": {"method": "r²SCAN+U", "program": "dft", "energy_above_hull_meV_per_atom": 28, "magnetic_order": "antiferromagnetic"}, "notes_on_the_results": {"notes": ["At Ru the calculation gives a contact hyperfine field of size 43.1 T.", "By the DFT code in r²SCAN the crystal is a metal, with moments of up to 6.89 μB, so these values are of another state than the DFT code's in r²SCAN+U.", "The remaining notes are on the crystal's structure and ground state.", "Another structure of this formula, one from the Materials Project in space group P4/mbm, lies 13 meV per atom below the crystal.", "The electrons with a U may settle in several states, and this is the lowest that a search found in this cell.", "The crystal has moments on Ru, which has no U, and in our tests on such compounds the gap in r²SCAN+U was typically a third of HSE06's.", "The ground state leaves out spin–orbit coupling, which is strong on Ru, and can change or remove the moments, and with them the order and any gap."]}, "run_times": {"this_property": ["r²SCAN single point (28 atoms, 25 k-points, spin-polarised): 91 s on 4 vCPUs (AMD EPYC).", "r²SCAN single point, 3 runs (28 atoms, spin-polarised): from 73 s (147 k-points) to 3.8 min (243 k-points) on 16 vCPUs (AMD EPYC), summing to 7.3 min.", "r²SCAN single point with electric field gradients, 2 runs (28 atoms, spin-polarised): 89 s (144 k-points) and 2.5 min (392 k-points) on 16 vCPUs (AMD EPYC).", "Together these used 3.1 vCPU-hours."]}}